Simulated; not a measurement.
{"title": "Selective deposition: the packing of a layer of SiMe₂(tBu)(NMe₂) [(tert-butyl)(dimethylamino)dimethylsilane] on bare Ru(0001)", "series": [{"series": "Selective deposition: a layer of SiMe₂(tBu)(NMe₂) [(tert-butyl)(dimethylamino)dimethylsilane] on each surface", "what_changes": "the surface"}, {"series": "Selective deposition: a layer of each inhibitor on bare Ru(0001)", "what_changes": "the inhibitor"}], "layer": "a layer of SiC₈H₂₀N from SiMe₂(tBu)(NMe₂), held by C–Ru and N–Ru bonds", "equation": "SiMe₂(tBu)(NMe₂) → SiC₈H₂₀N* + ½ H₂", "notation": "A star marks what is bound to the surface.", "method": {"slab": "The slab was cut from the bulk crystal, with 4 atomic layers. The lowest 2 are held at the bulk's places. Its pattern was then repeated in a wider cell. For this record DFT relaxed all but the 50 held atoms of the slab's 100 (Ru₁₀₀), in a periodic cell of 13.49 by 13.49 Å at 120° (1.57 nm²) that is 25 Å high.", "dft": "Plane-wave PAW DFT, with a cutoff of 510 eV (around which the plane waves fade out), a 2×2 mesh of k-points shifted from Γ by 0.5 and 0.5 of a step, Gaussian smearing of 0.2 eV and a dipole correction. Each gas is one molecule in a box, at the same cutoff. Structures were converged on r²SCAN+rVV10's own forces, nearly always to 0.04 eV/Å, and to 0.1 unless a doubt says otherwise, by our optimiser, in which a learned potential only chooses the next point. Each energy is then a single point with a search for lower electronic states, magnetic ones included. The values in optB88-vdW, rev-vdW-DF2 and RPBE are such single points on r²SCAN+rVV10's structures, and not those methods' own minima or saddles. RPBE has no dispersion term, so can put a state that dispersion binds, as it does a large adsorbed molecule, far too high.", "form": "Its form is the product of a first reaction on the clean face: scission of one of its C–H bonds. Our rule on r²SCAN+rVV10's rates picked it as the likeliest to last, of the forms that were calculated. The hydrogen that it leaves on the face is taken to go as H₂, with no barrier calculated. The fragment may well go on to lose more, which this layer leaves out.", "search": "Molecules were added one at a time, from 405 starts in all, which the potential PET-MAD (PET-MAD-S 1.6, learned from r²SCAN without spin), with D3(BJ) added, relaxed and ranked. The molecules could change their sites, and evenly spaced starts were tried too. The best were also annealed from 450 K with a second learned potential. At each listed coverage DFT took a few steps from the best few of each search, and relaxed the lowest. A lower packing may exist."}, "known_errors": ["This method's transition states missed our check against measurements: r²SCAN+rVV10 put 18 of 19, mostly of small molecules on silicon and metals, lower against the gas than experiments do, and was off by 0.38 eV on average (76% of their mean size, or 3.7 decades in a rate at 250 °C), and rev-vdW-DF2 by 0.30 eV (59%). A second check judged r²SCAN+rVV10's mean errors by pass marks that we fixed beforehand. Its measurements are mostly of small molecules, and its desorptions mostly of weakly bound ones, near 200 K. The 55 free-energy barriers to desorption from metals were 22% off, mostly too high, which passes, but is no better than guessing one value for all (rev-vdW-DF2 was 30% off, mostly too low, and misses). Without Au and Ag r²SCAN+rVV10's error is 32%, which would miss. The 31 on bare oxides and graphite were 18% off, which passes (rev-vdW-DF2 was 29% off, and misses). The 20 prefactors of desorption were 1.5 decades off, mostly too high, which only just passes, but is no better than guessing one value for all. The 16 free-energy barriers to a first reaction on metals were 26% off, mostly too low, which misses (rev-vdW-DF2 was 26% off, mostly too low, and misses). The 14 free-energy barriers to a layer's decomposition on metals were 51% off, mostly too high, which misses, and is no better than guessing one value for all (rev-vdW-DF2 was 50% off, and misses). The worst was four times too high, in a perfect layer that left its fragments no free site, and 3 more layers gave no value. The 10 chances that a precursor reacts at a collision were 4.2 decades off, too high in 8, which misses, and is no better than guessing one value for all (rev-vdW-DF2 was 4.0 decades off, too high in 8, and misses). About half of those references are our estimates from the dose that saturates a face, whereas the calculation is for its best site. The 12 chances that H₂ or CH₄ reacts at a collision with a metal were 1.6 decades off, too high in 12, which passes (rev-vdW-DF2 was 1.0 decades off, too high in 10, and passes). The 43 full layers' densities were 27% off, which misses. On metals the outcome was right for 42 of 43 molecules that react on heating, and 18 of 27 that leave whole, which misses. Another 5 of its slowest cases hadn't ended. No rate was checked for a precursor of Mo, Ru or Hf, on a native oxide, or for any precursor on a layer.", "Of 30 random early layers that were searched again, twice as hard and from another seed, 28 (nine on conductors) were compared in r²SCAN+rVV10, as the other two had since been given another form. The full layer's count changed in 10 (36%), by one molecule in seven and by two in three, so its density is rough. At the same coverage the mean energy of adding moved by 0.05 eV on average (4% of its mean size), either way. The first molecule's moved by over 0.1 eV in five, and by 0.69 eV (32%) at most.", "Every molecule takes one form, that of the first on the clean face, and counts only if it lies about as close to the face as that. Later reactions, such as further bonds to the face or cross-links, are left out, as are the barriers to adding each molecule. The cell holds a whole number of molecules, so the density comes in steps of 0.63 per nm². A real layer has disorder and gaps that so small a cell can't show.", "Energies are electronic ones, extrapolated to no smearing, with no zero-point, thermal or entropy terms and no spin–orbit coupling. They hold for this slab and coverage, and the slab's size wasn't varied for this case.", "These are calculated steps on ideal slabs, and no forecast of whether or where a film grows, even where the methods agree. A rule that we built on such steps called 22 of 50 published cases of selective deposition rightly (44%), where always saying “no selectivity” gets 25."], "coverages": {"about": "An energy of adding is the equation's, for each molecule that was added since the row before, and is negative where that is favourable. Heights are those of each molecule's top atom above the clean face's four highest heavy atoms. The hidden share and the widest opening (a circle's diameter) are of the molecules' van der Waals spheres, seen from straight above. The spacing is the mean distance to the nearest molecule's foot. Charges are Bader's, for each molecule's largest fragment. All but the energies are r²SCAN+rVV10's.", "in_order": [{"molecules": 0, "per_nm2": 0.0, "dipole_e_Å": 0.04, "work_function_eV": 5.14}, {"molecules": 1, "per_nm2": 0.6, "energy_of_adding_eV": {"r²SCAN+rVV10": -1.62, "rev-vdW-DF2": -1.28, "optB88-vdW": -1.25, "RPBE": 0.83}, "bonds_to_the_face": {"C–Ru": {"for_each_molecule": 3.0, "mean_Å": 2.31}, "N–Ru": {"for_each_molecule": 1.0, "mean_Å": 2.32}}, "heights_Å": [6.8], "spacing_Å": 13.5, "hidden_share": 0.31, "widest_opening_Å": 7.6, "charge_e": -0.27, "dipole_e_Å": 0.98, "work_function_eV": 4.05}, {"molecules": 2, "per_nm2": 1.3, "bonds_to_the_face": {"C–Ru": {"for_each_molecule": 2.0, "mean_Å": 2.24}, "N–Ru": {"for_each_molecule": 1.0, "mean_Å": 2.34}}, "heights_Å": [6.8, 6.8], "spacing_Å": 7.1, "hidden_share": 0.6, "widest_opening_Å": 6.9, "charge_e": -0.34, "dipole_e_Å": 1.51, "work_function_eV": 3.44}, {"molecules": 3, "per_nm2": 1.9, "is": "the full layer", "bonds_to_the_face": {"C–Ru": {"for_each_molecule": 2.0, "mean_Å": 2.25}, "N–Ru": {"for_each_molecule": 1.0, "mean_Å": 2.37}}, "heights_Å": [6.8, 6.8, 6.8], "spacing_Å": 7.1, "hidden_share": 0.89, "widest_opening_Å": 1.7, "charge_e": -0.38, "dipole_e_Å": 1.83, "work_function_eV": 3.06}, {"molecules": 4, "per_nm2": 2.5, "is": "one more than the full layer", "bonds_to_the_face": {"C–Ru": {"for_each_molecule": 1.8, "mean_Å": 2.29}, "N–Ru": {"for_each_molecule": 0.8, "mean_Å": 2.34}}, "heights_Å": [6.8, 6.8, 6.8, 7.2], "spacing_Å": 5.7, "hidden_share": 0.99, "widest_opening_Å": 0.5, "charge_e": -0.39, "dipole_e_Å": 1.81, "work_function_eV": 3.05}]}, "full_layer": {"criterion": "By our own criterion the layer is full once further molecules would each gain over 1.1 eV less than the first, on average. That is, roughly and within bounds of our own, how much more weakly a molecule could bind and still be taken up and stay at 200 °C.", "molecules": 3, "per_nm2": 1.9, "count_by_each_method_among_the_listed_coverages": {"r²SCAN+rVV10": 3, "rev-vdW-DF2": 3, "optB88-vdW": 3, "RPBE": 3}}, "values": [{"quantity": "the energy of adding the first molecule", "eV": {"r²SCAN+rVV10": -1.62, "rev-vdW-DF2": -1.28, "optB88-vdW": -1.25, "RPBE": 0.83}, "agreement": "The slab's 3 methods with dispersion agree on the sign, and span 0.37 eV, or 23% of r²SCAN+rVV10's value. RPBE, without dispersion, has the opposite sign to r²SCAN+rVV10."}, {"quantity": "the mean energy of adding a molecule, up to the full layer", "eV": {"r²SCAN+rVV10": -1.46, "rev-vdW-DF2": -1.14, "optB88-vdW": -1.19, "RPBE": 1.24}, "agreement": "The slab's 3 methods with dispersion agree on the sign, and span 0.32 eV, or 22% of r²SCAN+rVV10's value. RPBE, without dispersion, has the opposite sign to r²SCAN+rVV10."}], "notes": ["On a 3×3 mesh of k-points, r²SCAN+rVV10 moves the first molecule's energy by +0.02 eV (2%).", "On a 3×3 mesh of k-points, r²SCAN+rVV10 moves the full layer's mean energy by +0.02 eV (1%)."], "structure": {"about": "The full layer as r²SCAN+rVV10 relaxed it, in Å, without the hydrogens on carbon. The vacuum lies along +z.", "cell_in_the_plane": [[13.49, 0.0], [-6.74, 11.68]], "molecules": ["Si 7.71 6.76 15.32; C 6.53 8.19 15.56; C 9.10 6.92 14.08; C 9.01 7.92 17.47; C 8.53 6.52 17.05; C 9.76 5.60 17.01; C 7.57 6.02 18.14; C 7.36 4.03 15.16; N 6.75 5.32 14.77; C 5.37 5.33 15.32", "Si 0.65 1.62 15.32; C 2.48 1.92 15.56; C 0.09 0.34 14.08; C 0.09 2.12 18.14; C 0.03 1.04 17.05; C 1.00 -0.09 17.47; C -1.38 0.43 17.01; C -1.52 3.30 15.17; N -0.10 3.18 14.77; C 0.60 4.36 15.31", "Si -0.26 10.30 15.32; C -0.90 8.56 15.56; C -1.10 11.42 14.08; C -1.92 10.83 17.47; C -0.47 11.13 17.05; C -0.30 12.65 17.01; C 0.45 10.55 18.14; C 2.27 11.36 15.16; N 1.47 10.19 14.77; C 2.16 9.00 15.32"], "atoms_of_the_face_that_they_are_bonded_to": "Ru 12.14 0.75 12.30; Ru 6.72 0.79 12.30; Ru 1.31 0.76 12.35; Ru -0.01 3.16 12.41; Ru 9.46 5.46 12.30; Ru 6.71 5.42 12.41; Ru 8.13 7.76 12.35; Ru 1.40 10.10 12.41; Ru -1.35 10.17 12.35"}, "run_times": ["search for a layer's packing with the learned potential PET-MAD and D3(BJ), 5 runs (130 to 250 atoms): 311 to 1,133 s each on 32 vCPUs (AMD EPYC).", "r²SCAN+rVV10 relaxation, with the learned potential PET-MAD choosing the steps, 3 runs (100 to 160 atoms): 84 to 170 s each on 16 vCPUs (AMD EPYC, Intel Xeon).", "r²SCAN+rVV10 single point, with a search for lower electronic states, 7 runs (100 to 220 atoms): 1,199 to 3,127 s each on 16 vCPUs (AMD EPYC, Intel Xeon).", "anneals by molecular dynamics, and relaxations with a learned potential, and not DFT, 4 runs (130 to 220 atoms): 148 to 205 s each on one shared H100.", "r²SCAN+rVV10 start of a relaxation, with the learned potential PET-MAD choosing the steps, 20 runs (130 to 220 atoms): 132 to 961 s each on 16 vCPUs (AMD EPYC, Intel Xeon).", "r²SCAN+rVV10 relaxation of a molecule in the DFT code, with the learned potential PET-MAD choosing the steps, 2 runs (2 to 31 atoms): 13 to 55 s each on 8 vCPUs (AMD EPYC).", "r²SCAN+rVV10 single point of a molecule in the DFT code, with a search for lower electronic states, 2 runs (2 to 31 atoms): 14 to 62 s each on 8 vCPUs (AMD EPYC).", "search for a layer's weakest molecule with the learned potential PET-MAD and D3(BJ) (190 atoms): 59 s on 16 vCPUs (AMD EPYC).", "rev-vdW-DF2 single point, with a search for lower electronic states, 5 runs (100 to 220 atoms): 384 to 2,122 s each on 16 vCPUs (AMD EPYC, Intel Xeon).", "optB88-vdW single point, with a search for lower electronic states, 5 runs (100 to 220 atoms): 527 to 2,026 s each on 16 vCPUs (AMD EPYC, Intel Xeon).", "RPBE single point, with a search for lower electronic states, 5 runs (100 to 220 atoms): 387 to 865 s each on 16 vCPUs (AMD EPYC).", "rev-vdW-DF2 single point of a molecule in the DFT code, with a search for lower electronic states, 2 runs (2 to 31 atoms): 14 to 37 s each on 8 vCPUs (AMD EPYC).", "optB88-vdW single point of a molecule in the DFT code, with a search for lower electronic states, 2 runs (2 to 31 atoms): 14 to 38 s each on 8 vCPUs (AMD EPYC).", "RPBE single point of a molecule in the DFT code, with a search for lower electronic states, 2 runs (2 to 31 atoms): 7 to 22 s each on 8 vCPUs (AMD EPYC).", "r²SCAN+rVV10 single point, with a search for lower electronic states, 3 runs (100 to 190 atoms): 806 to 2,424 s each on 32 vCPUs (AMD EPYC, Intel Xeon)."]}